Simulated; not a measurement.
{"formula": "CaPdF5", "space_group": "Immm", "property": "band gap", "method": {"name": "HSE06, without phonons or spin–orbit coupling", "program": "dft", "known_error": "In our one test on a magnet of a 4d or 5d metal HSE06's gap was about 2 eV wider than the measured one, and in 44 magnetic insulators of 3d metals it missed by 0.7 eV on average."}, "notes": ["Whether the gap is direct is judged in the zone of the magnetic cell, which is twice as large as the crystal's primitive cell and folds its bands.", "The remaining notes are on the crystal's structure and ground state.", "r²SCAN can choose the wrong magnetic order, or give one to a crystal that really has none."], "caution": "The crystal's structure or ground state is in some doubt; see the notes after the results.", "structure": {"cell": {"a": 4.161, "b": 6.363, "c": 8.238}, "sites": [["Ca", "2a", 0, 0, 0], ["Pd", "2c", 0.5, 0.5, 0], ["F", "2d", 0.5, 0, 0.5], ["F", "4h", 0, 0.3094, 0.5], ["F", "4i", 0, 0, 0.2644]], "relaxed_in": "r²SCAN", "starting_structure": "a calculated one from the Alexandria database"}, "values": {"band_gap_eV": 2.18, "gap_type": "indirect", "least_direct_gap_eV": 2.45, "sizes_of_the_largest_moments_within_atomic_spheres_μB": {"Pd": 0.55}}, "ground_state": {"method": "r²SCAN", "program": "dft", "energy_above_hull_meV_per_atom": 56, "band_gap_eV": 0.47, "magnetic_order": "antiferromagnetic"}, "notes_on_the_results": {"notes": ["The remaining notes are on the crystal's structure and ground state.", "Another structure of this formula, one built by analogy with a form of CaNiF₅, in space group C2/c, lies 31 meV per atom below the crystal."]}, "run_times": {"this_property": ["HSE06 single point with band energies (14 atoms, 45 k-points, bands at 7 k-points, spin-polarised): 40 s on 16 vCPUs (AMD EPYC)."]}}